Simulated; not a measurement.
{"formula": "SnO2", "space_group": "P4_2/mnm", "property": "the elastic constants, and the bulk, shear and Young's moduli", "method": {"name": "small strains, starting from the crystal as relaxed in PBEsol", "program": "our DFT code", "run_in": "PBEsol", "as_run": ["Our DFT code strained the relaxed crystal, in PBEsol."], "in_general": "The cell is strained slightly along each independent direction, its atoms are relaxed, and the elastic constants are read from the stresses, in the ground state's own method and magnetic order. The moduli are Hill's means for a dense polycrystal at 0 K. They say how a perfect crystal gives at first, and nothing of when it yields or breaks. Our DFT code, VASP or ABINIT gives the forces and stresses, and our own scripts fit the constants to them. Outside our DFT code they also relax the atoms, and they correct VASP's stress for its cutoff."}, "notes": ["Our DFT code strained the relaxed crystal, in PBEsol."], "caution": "Some of these results are doubtful; see the notes after them.", "values": {"bulk_modulus_in_GPa": 191, "shear_modulus_in_GPa": 88, "Young's_modulus_in_GPa": 230}, "structure": {"cell": {"a": 4.769, "c": 3.212}, "sites": [["Sn", "2a", 0, 0, 0], ["O", "4f", 0.3063, 0.3063, 0]], "relaxed_in": "PBEsol", "starting_structure": "a measured one from the Crystallography Open Database"}, "notes_on_the_results": {"notes": ["Elastic constants in GPa (atoms relaxed under strains of about 1%, x along a and y in the plane of a and b): C₁₁ = 230, C₁₂ = 161, C₁₃ = 143, C₃₃ = 404, C₄₄ = 89.4, C₆₆ = 192.", "A polycrystal, by Hill's mean: bulk modulus 191 GPa, shear modulus 88.4 GPa, Young's modulus 230 GPa, Poisson's ratio 0.30. The crystal is so anisotropic that the mean is only a rough guide, since Reuss's and Voigt's bounds put the shear modulus between 75.0 and 102 GPa."]}, "run_times": {"this_calculation": ["Our DFT code, PBEsol relaxation in a fixed cell for the elastic constants, 2 runs (6 atoms, 648 k-points, 4 steps): 7 to 8 s each on 16 vCPUs (Intel Xeon).", "Our DFT code, PBEsol relaxation in a fixed cell for the elastic constants, 2 runs (6 atoms, 648 k-points, 3 steps): 10 to 39 s each on 4 vCPUs (Intel Xeon).", "Together these used 7.3 vCPU-minutes."]}}